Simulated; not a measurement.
{"formula": "NiB", "space_group": "Cmcm", "property": "shifts of the vibrations at Γ with pressure", "method": {"name": "harmonic modes at Γ, from force constants by perturbation theory in r²SCAN, in cells with 2% less and more volume, with the shape and atoms relaxed", "program": "The DFT code, with our own scripts for the modes and their slopes", "known_error": "In our only test on a metal, Sb, the slope was nearly twice the measured one, while in 14 insulators without moments, half of 62 measured slopes, all under 10 cm⁻¹ per GPa, were met within 0.4."}, "notes": ["A Grüneisen parameter is −d ln ν/d ln V, and a slope is that times the frequency over the bulk modulus, both at zero pressure and 0 K.", "In our tests, two codes' Grüneisen parameters differed by up to 0.15 for lines above 170 cm⁻¹, and mostly by up to 0.4 for those from 90 to 150, and none under 90 was compared.", "The k-points can move a metal's low modes far: in our tests a denser mesh raised one by half in one metal, and made a large imaginary one real in another."], "caution": "Some of these results are doubtful; see the notes after them.", "structure": {"cell": {"a": 2.917, "b": 7.308, "c": 2.964}, "sites": [["Ni", "4c", 0, 0.1467, 0.25], ["B", "4c", 0, 0.432, 0.25]], "relaxed_in": "r²SCAN", "starting_structure": "a measured one from the Crystallography Open Database"}, "values": {"highest_mode_slope_cm-1_per_GPa": 3.5, "highest_mode_gruneisen_parameter": 1.21, "least_gruneisen_parameter_of_modes_from_50_cm-1": 1.21, "modes": [{"frequency_cm-1": 204, "symmetry": "B3g", "allowed_in": "Raman", "gruneisen_parameter": 2.2, "slope_cm-1_per_GPa": 1.6, "kinetic_energy_and_motion": "Ni 99%"}, {"frequency_cm-1": 248, "symmetry": "B1g", "allowed_in": "Raman", "gruneisen_parameter": 2.38, "slope_cm-1_per_GPa": 2.1, "kinetic_energy_and_motion": "Ni 100%"}, {"frequency_cm-1": 294, "symmetry": "Ag", "allowed_in": "Raman", "gruneisen_parameter": 1.75, "slope_cm-1_per_GPa": 1.9, "kinetic_energy_and_motion": "Ni 99%"}, {"frequency_cm-1": 411, "symmetry": "B1u", "allowed_in": "infrared", "gruneisen_parameter": 2.14, "slope_cm-1_per_GPa": 3.2, "kinetic_energy_and_motion": "B 84%, Ni 16%"}, {"frequency_cm-1": 462, "symmetry": "B3u", "allowed_in": "infrared", "gruneisen_parameter": 2.11, "slope_cm-1_per_GPa": 3.5, "kinetic_energy_and_motion": "B 84%, Ni 16%"}, {"frequency_cm-1": 496, "symmetry": "B2u", "allowed_in": "infrared", "gruneisen_parameter": 1.89, "slope_cm-1_per_GPa": 3.4, "kinetic_energy_and_motion": "B 84%, Ni 16%"}, {"frequency_cm-1": 501, "symmetry": "B1g", "allowed_in": "Raman", "gruneisen_parameter": 1.52, "slope_cm-1_per_GPa": 2.8, "kinetic_energy_and_motion": "B 100%"}, {"frequency_cm-1": 658, "symmetry": "Ag", "allowed_in": "Raman", "gruneisen_parameter": 1.54, "slope_cm-1_per_GPa": 3.7, "kinetic_energy_and_motion": "B 99%; stretches B–B"}, {"frequency_cm-1": 794, "symmetry": "B3g", "allowed_in": "Raman", "gruneisen_parameter": 1.21, "slope_cm-1_per_GPa": 3.5, "kinetic_energy_and_motion": "B 99%; stretches B–B"}], "bulk_modulus_GPa": 274, "percent_change_of_axes_for_1_percent_of_volume": {"a": 0.46, "b": 0.24, "c": 0.31}}, "ground_state": {"method": "r²SCAN", "program": "dft", "energy_above_hull_meV_per_atom": 2, "magnetic_order": "none"}, "notes_on_the_results": {"notes": ["If it's really a metal, free electrons largely hide the infrared lines.", "A separate calculation of its harmonic spectrum, by frozen waves, found no imaginary mode at its own wavevectors."]}, "run_times": {"this_property": ["r²SCAN relaxation in a fixed cell, 8 runs (4 atoms, 6,600 k-points): from 8 s (1 step) to 21 s (4 steps) on 16 vCPUs, summing to 94 s.", "r²SCAN DFPT Γ-point phonons with their ground state, 3 runs (4 atoms, 6,318 k-points): 4.1 to 5.2 min each on 16 vCPUs (AMD EPYC), summing to 13 min.", "Together these used 4.0 vCPU-hours."]}}